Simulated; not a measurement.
{"formula": "C8H10FeO4", "space_group": "P-1", "property": "relaxed structure and formation energy", "method": {"name": "r²SCAN+rVV10", "program": "dft", "known_error": "On molecular and organic crystals with hydrogen in our tests, none with a Hubbard U, it put 14 formation energies 0.1 eV per atom below their measured enthalpies, and made volumes 5% too small, on average. Its competing phases and elements may have used any of our builds. Put on one zero, their energies agreed within 0.13 meV per atom in nine of ten, but about one magnetic run in fifty ended in another state."}, "notes": ["The hull is built from a list of measured and predicted phases of these elements, in the same method. Most of those were relaxed by a learned potential and then loosely by DFT, which in a few left the potential's cell as it was.", "In our tests the cohesive energies of 22 transition metals missed by 0.4 eV per atom on average, and a compound carries its elements' errors in proportion.", "The formation energy leaves out zero-point energy, which matters with so much hydrogen.", "An organic compound can lie far above the hull and still keep, since its bonds change only over high barriers.", "The groups are judged by their atoms' distances, and leave out bonds to metals.", "A label such as H1 counts that element's sites, in the structure's order.", "Our list of phases has no other structure of this formula, so none was compared.", "Its gap is called direct or indirect in the zone of the magnetic cell, which is twice as large as the crystal's primitive cell and folds its bands.", "Without a U, the gap in r²SCAN+rVV10 of a compound with moments on an open d shell can be several times too narrow.", "r²SCAN+rVV10 can choose the wrong magnetic order, or give one to a crystal that really has none."], "values": {"formation_energy_eV_per_atom": -0.492, "energy_above_hull_meV_per_atom": 115, "cohesive_energy_eV_per_atom": 4.9, "band_gap_eV": 0.66, "gap_is_direct": true, "least_direct_gap_eV": 0.66, "density_g_per_cm3": 1.82, "volume_Å3_per_atom": 8.95, "magnetic_order": "antiferromagnetic", "kind_of_order_is_decided_in_this_method": true, "net_moment_μB_per_formula_unit": 0.0, "covalent_groups_of_non_metals_per_formula_unit": {"C8H10O4": 1}, "dimensions_of_bonding": 2, "is_polar": false, "nearest_neighbours_Å": {"H–C": 1.09, "C–O": 1.25, "Fe–O": 1.98}, "neighbours": {"Fe": "5 O at 1.98 to 2.16 Å and 1 Fe at 2.68 Å [distorted FeO₅ square pyramid]", "H1, H2, H3, H4, H5, H6, H7, H8, H9 and H10": "1 C at 1.09 to 1.10 Å", "C1, C2, C4 and C6": "2 H at 1.09 to 1.10 Å (106 to 107° apart) and 2 C at 1.52 to 1.54 Å (C–C–C 111 to 112°)", "C3 and C7": "1 H at 1.09 Å and 3 C at 1.51 to 1.54 Å", "C5 and C8": "2 O at 1.25 to 1.28 Å (122 to 124° apart) and 1 C at 1.51 Å", "O1": "1 C at 1.28 Å and 2 Fe at 2.09 and 2.16 Å", "O2, O3 and O4": "1 C at 1.25 to 1.27 Å and 1 Fe at 1.98 to 2.03 Å (C–O–Fe 123 to 126°)"}, "lowest_mixture_of_other_formulas": [{"formula": "H2O", "space_group": "R-3", "share_of_atoms": 0.348, "formation_energy_eV_per_atom": -1.067, "structure_is_from": "the Materials Project"}, {"formula": "C", "share_of_atoms": 0.297}, {"formula": "CH4", "space_group": "I-43m", "share_of_atoms": 0.254, "formation_energy_eV_per_atom": -0.258, "structure_is_from": "the Materials Project"}, {"formula": "Fe3O4", "space_group": "Fd-3m", "share_of_atoms": 0.101, "formation_energy_eV_per_atom": -1.677, "structure_is_from": "the Materials Project"}], "energy_above_that_mixture_meV_per_atom": 115}, "measured": ["Measured at 298 K: a = 5.221 Å, b = 6.562 Å, c = 13.360 Å, α = 99.45°, β = 98.57° and γ = 102.78° (Inorganic Chemistry, 2008; COD 4306676). The relaxed volume is 4.7% smaller. In the measured cell, the relaxed fractional coordinates put every atom but H within 0.16 Å of its measured place, and every H within 0.33 Å. A measured place of H is often rough, above all where it was found with X-rays, which hardly see H and put it too near the atom that it is bonded to.", "Measured: volume 9.39 Å³/atom (298 K, diffraction)."], "structure": {"cell": {"a": 5.142, "b": 6.534, "c": 13.069, "alpha": 99.48, "beta": 100.93, "gamma": 102.25}, "sites": [["Fe", "2i", 0.2398, 0.3941, 0.4548], ["H", "2i", 0.0436, 0.9938, 0.1456], ["H", "2i", 0.0859, 0.9759, 0.6744], ["H", "2i", 0.1294, 0.704, 0.7859], ["H", "2i", 0.1629, 0.9408, 0.9612], ["H", "2i", 0.1771, 0.3449, 0.78], ["H", "2i", 0.258, 0.339, 0.9721], ["H", "2i", 0.312, 0.8234, 0.2188], ["H", "2i", 0.4708, 0.8476, 0.8466], ["H", "2i", 0.4514, 0.7593, 0.0336], ["H", "2i", 0.4853, 0.5107, 0.1552], ["C", "2i", 0.1678, 0.0074, 0.8899], ["C", "2i", 0.2681, 0.8644, 0.81], ["C", "2i", 0.2884, 0.9605, 0.7111], ["C", "2i", 0.3452, 0.2371, 0.9201], ["C", "2i", 0.3727, 0.8069, 0.6323], ["C", "2i", 0.3756, 0.3291, 0.8218], ["C", "2i", 0.4826, 0.1843, 0.7432], ["C", "2i", 0.5036, 0.2871, 0.6487], ["O", "2i", 0.1847, 0.6561, 0.5667], ["O", "2i", 0.293, 0.2424, 0.5733], ["O", "2i", 0.2763, 0.5782, 0.3476], ["O", "2i", 0.3784, 0.1773, 0.3635]], "relaxed_in": "r²SCAN+rVV10", "before_relaxation": {"source": "a measured one from the Crystallography Open Database", "space_group": "P-1", "cell": {"a": 5.221, "b": 6.562, "c": 13.36, "alpha": 99.45, "beta": 98.57, "gamma": 102.78}, "sites": [["Fe", "2i", 0.2324, 0.3864, 0.4539], ["H", "2i", 0.0248, 0.9898, 0.1424], ["H", "2i", 0.0961, 0.9764, 0.6758], ["H", "2i", 0.1155, 0.7216, 0.78], ["H", "2i", 0.1516, 0.9378, 0.944], ["H", "2i", 0.2024, 0.3464, 0.7897], ["H", "2i", 0.2703, 0.313, 0.9618], ["H", "2i", 0.356, 0.834, 0.2336], ["H", "2i", 0.4156, 0.8361, 0.8293], ["H", "2i", 0.4848, 0.7836, 0.0522], ["H", "2i", 0.4989, 0.5382, 0.1592], ["C", "2i", 0.1553, 0.0011, 0.8834], ["C", "2i", 0.2448, 0.8593, 0.8009], ["C", "2i", 0.272, 0.9609, 0.706], ["C", "2i", 0.341, 0.2236, 0.9134], ["C", "2i", 0.3601, 0.8097, 0.6276], ["C", "2i", 0.3725, 0.3238, 0.8194], ["C", "2i", 0.4673, 0.1813, 0.7371], ["C", "2i", 0.492, 0.2912, 0.6463], ["O", "2i", 0.179, 0.6605, 0.5645], ["O", "2i", 0.2931, 0.2456, 0.5738], ["O", "2i", 0.2938, 0.5721, 0.3495], ["O", "2i", 0.3964, 0.1708, 0.3689]]}}, "notes_on_the_results": {"notes": ["DFT reaches this structure both by itself and after a learned potential has taken the relaxation's first steps. No distortion of lower symmetry was looked for, except any that an order of spins or orbitals brings, so the crystal may be unstable against one.", "Through its 5 O, Fe shares an edge with 1 Fe. That count leaves out C.", "The strongest bonds, judged by their lengths, form layers, and the shortest contact between those is H–H at 2.26 Å. Between atoms other than H it is C–C at 3.57 Å.", "The formation energy is relative to ferromagnetic bcc Fe, H₂ molecules, graphite and O₂ molecules."]}, "run_times": {"relaxation_and_ground_state": ["The learned potential PET-OMat, first guess at the structure, which DFT may not use (46 atoms): 22 s on 4 vCPUs (AMD EPYC).", "r²SCAN+rVV10 single point, 23 runs: from 9 s (46 atoms, 48 k-points, light settings) to 37 s (46 atoms, 128 k-points, spin-polarised) on 16 vCPUs (AMD EPYC), summing to 8.2 min.", "r²SCAN+rVV10 relaxation, 10 runs (spin-polarised): from 19 s (46 atoms, 48 k-points, 2 steps) to 2.3 min (92 atoms, 30 k-points, 9 steps) on 16 vCPUs (AMD EPYC), summing to 11 min.", "r²SCAN+rVV10 single point with band energies, 2 runs (92 atoms, 64 k-points, spin-polarised): 82 s (bands at 37 k-points) and 2.9 min (bands at 112 k-points) on 16 vCPUs (AMD EPYC).", "Together these used 6.4 vCPU-hours."]}}